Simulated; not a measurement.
{"formula": "Ti3Nb2Si4", "space_group": "P2_1/c", "property": "electric field gradients and quadrupole couplings", "method": {"name": "r²SCAN", "program": "dft", "known_error": "In our tests on 74 crystals, 83 quadrupole couplings of various elements lay typically 10% from the measured ones, and within 25% four times in five, though small ones can be far off."}, "notes": ["The gradients are for atoms at rest. Vzz is the tensor's principal value of largest size. A coupling is the size of eQVzz/h, for the isotope's tabulated quadrupole moment Q (Stone, IAEA, INDC(NDS)-0833, 2021). A site's number counts its element's sites in the structure's order."], "caution": "Some of these results are doubtful; see the notes after them.", "values": {"sites": {"Ti1": {"Vzz_1e21_V_per_m2": 2.03, "asymmetry": 0.26, "isotope": "49Ti", "quadrupole_coupling_size_MHz": 12.1, "highest_NQR_line_MHz": 2.58}, "Ti2": {"Vzz_1e21_V_per_m2": 1.51, "asymmetry": 0.8, "isotope": "49Ti", "quadrupole_coupling_size_MHz": 9.0, "highest_NQR_line_MHz": 1.79}, "Nb": {"Vzz_1e21_V_per_m2": 2.64, "asymmetry": 0.7, "Vzz_axis": "at 80° to its shortest bond (to Si)", "isotope": "93Nb", "quadrupole_coupling_size_MHz": 20.4, "highest_NQR_line_MHz": 3.27}, "Si1": {"Vzz_1e21_V_per_m2": 2.56, "asymmetry": 0.87}, "Si2": {"Vzz_1e21_V_per_m2": -3.09, "asymmetry": 0.4}}}, "structure": {"cell": {"a": 6.669, "b": 6.657, "c": 6.479, "beta": 109.17}, "sites": [["Ti", "2a", 0, 0, 0], ["Ti", "4e", 0.25, 0.1777, 0.7554], ["Nb", "4e", 0.3107, 0.672, 0.9421], ["Si", "4e", 0.0118, 0.6267, 0.1314], ["Si", "4e", 0.426, 0.0343, 0.1483]], "relaxed_in": "r²SCAN", "starting_structure": "a calculated one from the Alexandria database"}, "ground_state": {"method": "r²SCAN", "program": "dft", "energy_above_hull_meV_per_atom": 6, "magnetic_order": "none"}, "notes_on_the_results": {"notes": ["By Löwdin's projections, Nb's d orbitals hold 4.43 electrons, and dxy + dx²−y² − (dxz + dyz)/2 − dz² is +0.07, with z along the axis of Vzz. These counts move charge from anions to cations, so they compare only between sites with like neighbours, and to about 0.03 electron. A positive imbalance makes Vzz more positive, but uneven p orbitals, which aren't counted, often outweigh it.", "At Ti1, Ti2, Si1 and Si2, a coarser mesh of k-points may change the gradient by up to a quarter, or by 0.04 × 10²¹ V/m² where it is small.", "Where the asymmetry is near 1, Vzz's sign and axis say little.", "The remaining notes are on the crystal's structure and ground state.", "The crystal lies 6 meV per atom above another structure of this formula, one built by analogy with a form of Tb₂Ti₃Si₄, in space group P4_12_12."]}, "run_times": {"this_property": ["r²SCAN single point with electric field gradients, 2 runs (18 atoms): 18 s (336 k-points) and 28 s (720 k-points) on 16 vCPUs.", "r²SCAN single point (18 atoms, 336 k-points): 26 s on 16 vCPUs (AMD EPYC).", "Together these used 19 vCPU-minutes."]}}